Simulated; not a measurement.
{"formula": "Cd8Te7Se", "space_group": "F-43m", "property": "point defect", "of": {"defect": "Mn on Cd's site", "site": ["Cd", "16e", 0.1254, 0.1254, 0.1254]}, "method": {"name": "HSE06 supercell at one k-point, with the atoms relaxed from where r²SCAN+rVV10 left them after a search in PBEsol, and corrected for its size, with r²SCAN+rVV10's changes of energy in a larger supercell of 128 atoms", "program": "VASP 6.6.1, with our DFT code for the band gap and the permittivities, and pydefect 0.10.1 for the correction", "known_error": "Twelve levels of V to Ni in five semiconductors, none an oxide or halide, lay 0.2 eV too near the valence band on average and up to 0.75; those tests had no larger supercell and no relaxation in the hybrid."}, "notes": ["Where Mn has a partly filled d or f shell, its levels are less sure, since its starting structures and spins are r²SCAN's, and a hybrid too can misplace such a shell.", "The remaining notes are on the crystal's structure and ground state.", "Without spin–orbit coupling, a narrow gap in r²SCAN+rVV10 of a compound of Sb, Te, Hg or Tl can be too wide as well as too narrow.", "With spin–orbit coupling a gap in r²SCAN+rVV10 is usually too narrow, so it needn't be nearer the real one than the gap without."], "caution": "The crystal's structure or ground state is in some doubt; see the notes after the results.", "values": {"host_band_gap_eV": 1.4, "stable_charges": [0], "transition_levels": []}, "structure": {"cell": {"a": 12.931}, "sites": [["Cd", "16e", 0.1254, 0.1254, 0.1254], ["Cd", "16e", 0.6201, 0.6201, 0.6201], ["Te", "4a", 0, 0, 0], ["Te", "24g", 0.5011, 0.25, 0.25], ["Se", "4b", 0.5, 0.5, 0.5]], "relaxed_in": "r²SCAN+rVV10", "starting_structure": "an ordered model of a disordered alloy, made by putting other elements into a structure from the Materials Project or the Crystallography Open Database and relaxing it with the learned potential PET-OMat"}, "ground_state": {"method": "r²SCAN+rVV10", "program": "our DFT code", "energy_above_hull_meV_per_atom": 7, "magnetic_order": "none"}, "notes_on_the_results": {"notes": ["Charges from +3 to −1 were calculated, in a supercell of 64 atoms whose images lie 12.9 Å apart. There, at one mean-value k-point, away from Γ, VASP relaxed 52 defect structures with PBEsol, and then, with r²SCAN+rVV10, the best at each charge that the defect held. A relaxation stops, often at its first step in the second functional, once it is predicted to gain under 4 meV more in the first or 8 meV in the second, and that gain is counted. One that runs out of steps may have up to 50 meV left. The size correction (after Kumagai and Oba) uses a static permittivity of 10.5. Each of two sites of Cd had its own search through the charges. The numbers here are for the site Cd1, on which the defect costs least in r²SCAN+rVV10, to within 0.05 eV, at a charge of 0.", "VASP then relaxed the perfect cell and three of the defect's structures in HSE06, on the same lattice but without dispersion forces. The perfect cell's atoms moved by up to 0.01 Å, which gained 0.00 eV, and the defect's structures were given the same moves beforehand. The valence-band top is the perfect cell's highest level, moved by r²SCAN's step from its k-point to the true top. The gap of 1.40 eV is HSE06's by our DFT code on r²SCAN's structure, plus the 0.01 eV by which relaxing widened it at the cell's k-point. These values leave out spin–orbit coupling, which narrows the ground state's gap by 0.25 eV.", "With r²SCAN+rVV10, VASP also relaxed the states that are stable or nearly so in a larger supercell, of 128 atoms whose images lie 18.3 Å apart, and corrected them likewise. That changed their energies by 0.00 eV at 0. HSE06 wasn't run in that cell, and its energies at those charges are given the same changes.", "The defect is neutral at every Fermi level, with no level found in the gap. No positive state was found to be stable in the gap. No negative state was found to be stable in the gap.", "Counting from the valence-band top, the study from r²SCAN+rVV10's energies, in HSE06's gap of 1.39 eV on r²SCAN's structure, has no level in the gap.", "At a charge of 0, with five unpaired electrons and 98% of the atoms' spin on one Mn, it has 4 Te at 2.74 Å, where Cd had 4 Te at 2.81 Å.", "In HSE06 some of the charge is in a band at a charge of +3, so that state is left out.", "The defect's own relaxation in HSE06 gained 0.01 eV at 0 and 0.08 eV at −1.", "The levels on the other site are only for information, and are from r²SCAN+rVV10's energies in the first supercell, counted from HSE06's valence-band top. On Cd2 it costs 0.01 eV less in mid-gap, and has no level in the gap.", "Places off the site weren't searched at a charge of +3, and so small an ion may lie lower at one. Only the nearest neighbours are listed, so longer bonds may be left out. An element's sites are numbered in the order in which the structure lists them.", "The remaining notes are on the crystal's structure and ground state.", "The ground state's band edges weren't searched for again with spin–orbit coupling, so its gap with that may be too wide."]}, "run_times": {"this_property": ["Our DFT code, r²SCAN single point, 2 runs (16 atoms): 13 s (16 k-points) and 24 s (4×4×4 k-mesh) on 4 vCPUs (AMD EPYC).", "Our DFT code, r²SCAN single point with band energies, 3 runs (16 atoms): from 15 s (16 k-points, bands at 2 k-points) to 37 s (16 k-points, bands at 22 k-points) on 4 vCPUs (AMD EPYC), summing to 67 s.", "Our DFT code, HSE06 single point with band energies (16 atoms, 3×3×3 k-mesh, bands at 1 k-point): 1.8 min on 16 vCPUs (AMD EPYC).", "Our DFT code, r²SCAN DFPT Γ-point phonons, permittivity and Born charges with their ground state (16 atoms, 4×4×4 k-mesh, 6×6×6 k-mesh for the density and further k-points of its own for the field's response): 3.1 min on 16 vCPUs (AMD EPYC).", "pydefect, finite-size charge corrections, 53 runs: 2 to 4 s each on 4 vCPUs, summing to 2.2 min.", "Its runs, timed or not, include those on the perfect crystal, and the semilocal search for the defect's structures."]}}